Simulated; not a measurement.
{"formula": "Ca2CuFeO3S", "space_group": "P4/nmm", "property": "vacancy", "of": {"defect": "Ca vacancy", "site": ["Ca", "2c", 0.25, 0.25, 0.4137], "charge": 0}, "method": {"name": "r²SCAN supercell, relaxed in a fixed cell", "program": "dft", "known_error": "In 25 pure metals the vacancy's energy was 0.3 eV from the measured one on average and up to 1.1 eV off, and five vacancies other than O's in compounds with a gap were 0.2 to 1.1 eV too low; no alloy or metallic compound was checked, and of magnetic compounds only two oxides, whose O vacancies were 0.3 and 0.9 eV too high."}, "notes": ["It is in an antiferromagnetic supercell of 128 atoms that repeats every 10.7 Å.", "In the compound the chemical potential of Ca is at most its element's, and wherever it is lower, the vacancy costs less by as much.", "Only the neutral defect was calculated, though in a crystal with a gap a charged one may cost less.", "An element's sites are numbered in the order in which the structure lists them.", "The remaining notes are on the crystal's structure and ground state.", "r²SCAN can choose the wrong magnetic order, or give one to a crystal that really has none."], "caution": "Some of these results are doubtful; see the notes after them.", "structure": {"origin_choice": 2, "cell": {"a": 3.8, "c": 14.951}, "sites": [["Ca", "2c", 0.25, 0.25, 0.1894], ["Ca", "2c", 0.25, 0.25, 0.4137], ["Cu", "2a", 0.75, 0.25, 0], ["Fe", "2c", 0.25, 0.25, 0.6893], ["O", "2c", 0.25, 0.25, 0.5629], ["O", "4f", 0.75, 0.25, 0.2877], ["S", "2c", 0.25, 0.25, 0.9027]], "relaxed_in": "r²SCAN", "starting_structure": "a calculated one from the Materials Project"}, "values": {"formation_energy_with_its_atom_put_in_its_element_eV": 4.35, "the_same_with_no_atom_moved_eV": 6.43, "element_as": "fcc Ca (space group Fm-3m)", "change_of_net_moment_muB": 0.0}, "ground_state": {"method": "r²SCAN", "program": "dft", "energy_above_hull_meV_per_atom": 15, "magnetic_order": "antiferromagnetic"}, "notes_on_the_results": {"notes": ["Of the sites that DFT relaxed, the cheapest is Ca2. In the unrelaxed cell, electrons or holes crowd the bands, for which our own rough estimate has taken 1.20 eV off. Without such corrections, relaxing gains 2.39 eV.", "Relaxing moves the nearest atoms: 5 O by 0.01 to 0.13 Å outwards. The distances that shorten by 0.4 Å or more, to under 3.6 Å, are 3 O–O from 3.80 to 3.31 Å and 3 O–O from 3.80 to 3.39 Å.", "The crystal's gap in r²SCAN is 1.07 eV, and the vacancy leaves 2.0 holes in the valence band or near it. Electrons or holes crowd the band of so small a cell, and an estimate of that, 0.86 eV, has been taken off the energy. Even so, the vacancy's energy can lie 0.5 eV from a lone one's.", "Many real oxides, nitrides and halides trap a hole on one or two anions beside a cation's vacancy, and a functional without exact exchange tends to spread it. So such a vacancy's empty levels may lie much deeper in the gap, and nothing here shows that it is a shallow acceptor.", "The vacancy is set against the supercell relaxed without it, which lies 0.15 eV under the undistorted crystal. A learned potential (PET-OMat) finds the crystal itself ready to distort, as DFT does, so DFT started from the undistorted crystal. There was no general search for other minima, and one may be lower. Eight further starting structures for DFT had a new bond between two of the vacancy's anions. One of those gave the lowest form, though those anions moved apart again. Its lead over the other forms may include the crystal's own gain. Also relaxed: Ca2 from a starting structure with bonded anions, 0.06 eV higher (its largest move is O's 0.39 Å); Ca1 from a starting structure with bonded anions, 0.52 eV higher (its largest move is O's 0.57 Å); Ca2 from the undistorted crystal, 0.16 eV higher (its largest move is O's 0.29 Å); Ca1 from a starting structure with bonded anions, 0.57 eV higher; Ca1 from a starting structure with bonded anions, 0.64 eV higher; Ca1 from the undistorted crystal, 0.69 eV higher.", "The remaining notes are on the crystal's structure and ground state.", "Without a U, the gap in r²SCAN of a compound with moments on an open d shell can be several times too narrow."]}, "run_times": {"this_property": ["The learned potential PET-OMat, relaxations of a supercell with a vacancy (127 atoms, 2 defect positions): 3.0 min on 16 vCPUs (AMD EPYC).", "r²SCAN relaxation in a fixed cell, 11 runs (4 k-points, spin-polarised): from 2.4 min (127 atoms, 7 steps) to 6.5 min (127 atoms, 10 steps) on 16 vCPUs (Intel Xeon), summing to 50 min.", "r²SCAN single point, 16 runs (spin-polarised): from 23 s (32 atoms, 32 k-points) to 5.5 min (127 atoms, 8 k-points) on 16 vCPUs (Intel Xeon), summing to 41 min.", "r²SCAN single point (32 atoms, 16 k-points, spin-polarised): 40 s on 4 vCPUs (Intel Xeon).", "Together these used 25 vCPU-hours.", "Its runs, timed or not, include those on the perfect crystal, but not any shared ones behind its element's energy."]}}